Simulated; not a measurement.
{"formula": "YAg6Al4", "space_group": "P-6m2", "property": "optical response and colour of a metal", "method": {"name": "r²SCAN", "program": "dft", "known_error": "In our tests on 21 metals, its reflectance near 633 nm missed the measured one by 4 percentage points in the median, but by 19 to 28 in copper, TiN and AuAl₂, and in an earlier test by 38 in VN."}, "notes": ["The spectrum is that of independent particles, without local fields or spin–orbit coupling. The free electrons' damping isn't calculated, but taken as 0.1 eV. The transitions between bands are smeared by 0.1 eV, and their lifetimes, which would smooth peaks and dips, are left out.", "A reflectance is a flat surface's at normal incidence, and the colour is that of its mirror reflection in daylight. They and ε are means over polarisations. The film is free-standing and has that mean ε, and the sunlight is AM1.5G. The sphere is far smaller than the wavelength, and a value for a range is a mean over photon energy.", "r²SCAN puts the filled d bands of Ag too high, so any transitions from them begin too low, in a true metal by some tenths of an eV.", "The lowest plasmon is taken as the first energy at which ε₁ rises through zero with an ε₂ under 2, or under 5 if that zero is sharp. The strongest peak of energy loss can lie far higher. Over 8 eV ε₁ often grazes zero, so the plasmon can be many eV wide, and another zero could have counted. Its energy hasn't been tested against measurement."], "structure": {"cell": {"a": 7.375, "c": 4.236}, "sites": [["Y", "1a", 0, 0, 0], ["Ag", "3j", 0.5353, 0.4647, 0], ["Ag", "3k", 0.2017, 0.7983, 0.5], ["Al", "1c", "1/3", "2/3", 0], ["Al", "3k", 0.8011, 0.1989, 0.5]], "relaxed_in": "r²SCAN", "starting_structure": "a calculated one from the Alexandria database"}, "values": {"unscreened_plasma_energy_of_free_electrons_eV": 5.39, "least_unscreened_plasma_energy_over_polarisations_eV": 5.05, "polarisation_of_plasmon_and_onset": "along c", "lowest_plasmon_eV": 11.03, "interband_onset_eV": null, "reflectance_percent": {"450 nm": 54, "550 nm": 61, "633 nm": 60, "650 nm": 60}, "permittivity_at_633_nm": {"ε1": -6.5, "ε2": 18}, "interband_ε2": {"0.5 eV": 88, "0.75 eV": 50, "1 eV": 28, "1.25 eV": 27, "1.5 eV": 22, "2 eV": 18, "3 eV": 12, "5 eV": 4.7}, "plasmonic_quality_−ε1/ε2_at_633_nm": 0.36, "colour_CIELAB": {"L*": 82, "a*": -1, "b*": 5, "C*": 5}, "sunlight_absorbed_by_an_opaque_piece_percent": 33, "daylight_through_a_10_nm_film_percent": 25, "width_of_hyperbolic_range_eV": 0.0, "absorption_of_a_small_sphere_in_water_um2_per_um3": {"400 to 700 nm": 18, "700 to 1350 nm": 4.7}, "mean_interband_ε2_from_800_to_2500_nm": 40}, "ground_state": {"method": "r²SCAN", "program": "dft", "energy_above_hull_meV_per_atom": 69, "magnetic_order": "none"}, "notes_on_the_results": {"notes": ["The free electrons' plasma energy is 5.39 eV (5.1 across c and 6.0 along c). The plasmon is given for light polarised along c, where the crystal conducts best. That polarisation's ε₁ first rises through zero at 3.00 eV, but with an ε₂ of 9.0 that is too damped to count as a plasmon. The lowest zero that is sharp, or has little loss, is the plasmon at 11.03 eV.", "For light polarised along c, the ε₂ of the transitions between bands is already over 1 at 0.3 eV, the lowest energy that is looked at, so no onset is given. A clear window, in which it stays under 1 just above the plasmon, is looked for only where the plasmon lies under 5 eV.", "At 633 nm, depending on the polarisation, it reflects 60% across c and 62% along c, a contrast of 2 points.", "The absorption of a small sphere of it in water has no strong, clear peak between 0.5 and 5 eV, but rises to 113 μm² per μm³ by 5 eV. The sphere's plasmon needs ε₁ near −3.5 and a small ε₂.", "From 3.00 eV to 3.18 eV, ε₁ is negative for one polarisation and positive for another. But to count as hyperbolic it has to be larger in size than ε₂ in both, and no such range is 0.05 eV wide. Within that stretch it comes nearest at 3.08 eV, where ε is −7.4 + 13i across c and 0.30 + 10i along c."]}, "run_times": {"this_property": ["r²SCAN single point with independent-particle optics (11 atoms, 360 k-points, 135 bands, k·p interpolation between the k-points): 95 s on 4 vCPUs (AMD EPYC)."]}}